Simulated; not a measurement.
{"formula": "Ba3CaPa2N6", "space_group": "C2/m", "property": "spin–orbit splittings at the band edges", "method": {"name": "r²SCAN with spin–orbit coupling", "program": "dft", "known_error": "In our tests on 11 semiconductors with no atom heavier than tellurium, r²SCAN's split-off energies were typically 5% under the measured ones (in Carrier and Wei, arXiv:cond-mat/0403409), while its gaps are usually too narrow, and its spin splittings have had only one test against measurement (Sakano et al., arXiv:1205.3005)."}, "notes": ["The bands, and so the gap, were made self-consistent with spin–orbit coupling, with no atom moved.", "The crystal has an inversion, which with time reversal keeps every level twofold, so no band's spins are split.", "Coordinates of k are in the reciprocal axes of the conventional cell.", "The remaining notes are on the crystal's structure and ground state.", "Few compounds of Pa have been made, so a missing competing phase is likelier than usual.", "The ground state's two gaps alone don't show whether spin–orbit coupling has inverted the bands.", "With spin–orbit coupling a gap in r²SCAN is usually too narrow, unless the bands are inverted, so it needn't be nearer the real one than the gap without."], "caution": "Some of these results are doubtful; see the notes after them.", "structure": {"cell": {"a": 16.408, "b": 3.691, "c": 7.594, "beta": 106.99}, "sites": [["Ba", "2a", 0, 0, 0], ["Ba", "4i", 0.3413, 0, 0.6688], ["Ca", "2c", 0, 0, 0.5], ["Pa", "4i", 0.3329, 0, 0.1747], ["N", "4i", 0.169, 0, 0.6242], ["N", "4i", 0.1853, 0, 0.0432], ["N", "4i", 0.4704, 0, 0.2495]], "relaxed_in": "r²SCAN", "starting_structure": "a calculated one from the Alexandria database"}, "values": {"r²SCAN_gap_without_the_coupling_eV": 0.29, "r²SCAN_gap_with_the_coupling_eV": 0.15, "valence_top_at": "zone-boundary point k = (1, 0, 0)", "conduction_bottom_at": "zone-boundary point k = (1, 0, 0)", "valence_spin_splitting_meV": 0, "valence_spin_splitting_coefficient_α_eV_Å": 0, "conduction_spin_splitting_meV": 0, "conduction_spin_splitting_coefficient_α_eV_Å": 0}, "ground_state": {"method": "r²SCAN", "program": "dft", "energy_above_hull_meV_per_atom": 27, "magnetic_order": "none"}, "notes_on_the_results": {"notes": ["In so narrow a gap the coupling may have inverted the bands, which this calculation doesn't check.", "Without the coupling, neither edge is a threefold level that lies clear of the other bands, so no split-off energy is given.", "The remaining notes are on the crystal's structure and ground state.", "In r²SCAN, a gap as narrow as this crystal's is often half the real one, or less."]}, "run_times": {"this_property": ["r²SCAN+SOC single point with band energies (12 atoms, 80 k-points, with a search for the band edges over many further k-points): 47 s on 16 vCPUs (Intel Xeon)."]}}